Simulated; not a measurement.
{"formula": "CuFe2H2As2O10", "space_group": "P-1", "property": "band gap", "method": {"name": "HSE06, without phonons or spin–orbit coupling", "program": "dft", "known_error": "In our tests on 44 magnetic insulators of 3d metals, HSE06 missed the measured gap, mostly an edge of absorption, by 0.7 eV on average, and was usually too wide."}, "notes": ["Whether the gap is direct is judged in the zone of the magnetic cell, which is twice as large as the crystal's primitive cell and folds its bands.", "Excitations within a partly filled d shell can absorb light far below this gap.", "The remaining notes are on the crystal's structure and ground state.", "A crystal with this formula and space group has been made, but this one began from another, predicted structure, and needn't have the same arrangement of atoms.", "r²SCAN binds monovalent Cu in oxides too weakly against divalent Cu and the metal, by about 0.1 eV for each Cu atom in our test against measurement. So it makes Cu₂O unstable against CuO and Cu, though the real one is stable.", "r²SCAN+U can choose the wrong magnetic order, or give one to a crystal that really has none."], "caution": "The crystal's structure or ground state is in some doubt; see the notes after the results.", "values": {"band_gap_eV": 3.34, "gap_type": "direct", "least_direct_gap_eV": 3.34, "sizes_of_the_largest_moments_within_atomic_spheres_μB": {"Fe": 3.93, "Cu": 0.72, "O": 0.31}}, "structure": {"cell": {"a": 5.109, "b": 5.318, "c": 7.721, "alpha": 104.18, "beta": 105.67, "gamma": 101.29}, "sites": [["Cu", "1a", 0, 0, 0], ["Fe", "2i", 0.1853, 0.5988, 0.1929], ["H", "2i", 0.2408, 0.3517, 0.6312], ["As", "2i", 0.291, 0.7932, 0.6743], ["O", "2i", 0.0279, 0.7554, 0.7675], ["O", "2i", 0.1374, 0.3281, 0.9573], ["O", "2i", 0.1549, 0.7835, 0.4488], ["O", "2i", 0.4136, 0.5029, 0.6724], ["O", "2i", 0.4349, 0.9421, 0.1928]], "relaxed_in": "r²SCAN+U (U = 2.5 eV on Fe)", "starting_structure": "a calculated one from the Alexandria database"}, "ground_state": {"method": "r²SCAN+U", "program": "dft", "energy_above_hull_meV_per_atom": 84, "band_gap_eV": 1.76, "magnetic_order": "antiferromagnetic"}, "notes_on_the_results": {"notes": ["The remaining notes are on the crystal's structure and ground state.", "The crystal lies 84 meV per atom above another structure of this formula, one from our own calculations in space group P-1 too but with its atoms arranged differently."]}, "run_times": {"this_property": ["HSE06 single point with band energies (34 atoms, 24 k-points, bands at 9 k-points, spin-polarised): 2.6 min on 16 vCPUs (Intel Xeon)."]}}